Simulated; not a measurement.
{"formula": "Sr3Ag2Zn9", "space_group": "Immm", "property": "vacancy", "of": {"defect": "Zn vacancy", "site": ["Zn", "8l", 0, 0.2877, 0.1283], "charge": 0}, "method": {"name": "r²SCAN supercell, relaxed in a fixed cell", "program": "dft", "known_error": "In 25 pure metals the vacancy's energy was 0.3 eV from the measured one on average and up to 1.1 eV off; no alloy or metallic compound was checked, and of magnetic compounds only two oxides, whose O vacancies were 0.3 and 0.9 eV too high."}, "notes": ["It is in a supercell of 56 atoms that repeats every 10.2 Å.", "In the compound the chemical potential of Zn is at most its element's, and wherever it is lower, the vacancy costs less by as much.", "An element's sites are numbered in the order in which the structure lists them."], "values": {"formation_energy_with_its_atom_put_in_its_element_eV": 0.78, "the_same_with_no_atom_moved_eV": 0.96, "element_as": "hcp Zn (space group P6_3/mmc)", "change_of_net_moment_muB": 0.0}, "structure": {"cell": {"a": 4.511, "b": 9.176, "c": 13.663}, "sites": [["Sr", "2a", 0, 0, 0], ["Sr", "4i", 0, 0, 0.2974], ["Ag", "4h", 0, 0.1985, 0.5], ["Zn", "2d", 0.5, 0, 0.5], ["Zn", "8l", 0, 0.2877, 0.1283], ["Zn", "8l", 0, 0.3522, 0.333]], "relaxed_in": "r²SCAN", "starting_structure": "a calculated one from the Alexandria database"}, "ground_state": {"method": "r²SCAN", "program": "dft", "energy_above_hull_meV_per_atom": 49, "magnetic_order": "none"}, "notes_on_the_results": {"notes": ["Of the sites that DFT relaxed, the cheapest is Zn2.", "Relaxing moves the nearest atoms: 4 Zn by 0.08 to 0.21 Å outwards; 2 Ag by 0.07 Å outwards.", "A learned potential (PET-OMat) gave DFT its first guesses, and found no other low minimum by pushing the atoms around this vacancy. Also relaxed: Zn3, 0.05 eV higher (its largest move is Zn's 0.31 Å); Zn1, 0.50 eV higher (its largest move is Zn's 0.16 Å). Part of that comparison is only on the relaxation's coarser k-points."]}, "run_times": {"this_property": ["The learned potential PET-OMat, relaxations of a supercell with a vacancy (55 atoms, 3 defect positions): 45 s on 16 vCPUs (Intel Xeon).", "r²SCAN relaxation in a fixed cell, 5 runs (18 k-points): from 35 s to 90 s (both of those: 55 atoms, 5 steps) on 16 vCPUs, summing to 5.1 min.", "r²SCAN single point, 14 runs: from 25 s (14 atoms, 588 k-points) to 7.2 min (55 atoms, 147 k-points) on 16 vCPUs, summing to 28 min.", "r²SCAN single point (14 atoms, 72 k-points): 30 s on 4 vCPUs (Intel Xeon).", "Together these used 9.1 vCPU-hours.", "Its runs, timed or not, include those on the perfect crystal, but not any shared ones behind its element's energy."]}}